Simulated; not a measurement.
{"formula": "K2U2PuSe6", "space_group": "C2/m", "property": "electric field gradients and quadrupole couplings", "method": {"name": "r²SCAN+rVV10", "program": "dft", "known_error": "In our tests on 74 crystals, none a known magnet or with a U, 83 quadrupole couplings lay typically 10% from the measured ones, but small ones can be far off, and in four salts with nearly degenerate d orbitals Fe's Mössbauer splittings were mostly 1.6 to 3 times too large."}, "notes": ["The gradients are for atoms at rest. Vzz is the tensor's principal value of largest size. A coupling is the size of eQVzz/h, for the isotope's tabulated quadrupole moment Q (Stone, IAEA, INDC(NDS)-0833, 2021). A site's number counts its element's sites in the structure's order.", "Spin–orbit coupling is left out, which can move the gradients at and beside U and Pu. In our tests it moved some heavy elements' by next to nothing, and Bi's in Bi₂Se₃ by over half.", "The remaining notes are on the crystal's structure and ground state.", "A partly filled 5f shell has several states in r²SCAN, and a calculation can end in one that is up to 0.1 eV per atom above the lowest, with another gap and another ranking of the magnetic orders.", "The ground state's moments on uranium and plutonium are the spins alone, without the orbital moments that spin–orbit coupling brings. The real moments on uranium and plutonium, and their order, may be quite different, or they may vanish.", "r²SCAN puts the filled 5f levels of uranium and plutonium too high and the empty ones too low, so the real gap may be much wider than r²SCAN's.", "The ground state's band edges weren't searched for again with spin–orbit coupling, so its gap with that may be too wide. The ground state's two gaps alone don't show whether spin–orbit coupling has inverted the bands.", "r²SCAN+rVV10 can choose the wrong magnetic order, or give one to a crystal that really has none."], "caution": "Some of these results are doubtful; see the notes after them.", "values": {"sites": {"K": {"Vzz_1e21_V_per_m2": -1.13, "asymmetry": 0.1, "Vzz_axis": "at 47° to its shortest bond (to Se)", "isotope": "39K", "quadrupole_coupling_size_MHz": 1.64, "highest_NQR_line_MHz": 0.823}, "U": {"Vzz_1e21_V_per_m2": null}, "Pu": {"Vzz_1e21_V_per_m2": null}, "Se1": {"Vzz_1e21_V_per_m2": -1.46, "asymmetry": 0.02}, "Se2": {"Vzz_1e21_V_per_m2": -1.8, "asymmetry": 0.98}}}, "structure": {"cell": {"a": 7.371, "b": 12.686, "c": 7.997, "beta": 107.7}, "sites": [["K", "4g", 0, 0.1658, 0], ["U", "4h", 0, 0.334, 0.5], ["Pu", "2c", 0, 0, 0.5], ["Se", "4i", 0.2693, 0, 0.2946], ["Se", "8j", 0.2339, 0.1699, 0.7058]], "relaxed_in": "r²SCAN+rVV10", "starting_structure": "a calculated one from the Alexandria database"}, "ground_state": {"method": "r²SCAN+rVV10", "program": "dft", "energy_above_hull_meV_per_atom": 16, "magnetic_order": "antiferromagnetic"}, "notes_on_the_results": {"notes": ["In 10²¹ V/m², Vzz comes out as +8.17 (asymmetry 0.19) at U and +14.4 (asymmetry 0.29) at Pu. That isn't given as a value, since the f shell may be partly filled, and this calculation can't be relied on for which of its orbitals are filled.", "Among the atoms of K, Vzz lies along 2 different directions.", "The gradients are those of the magnetic state, whose order, uneven filling of the orbitals or slight distortion can give a site a gradient or an asymmetry that the structure's symmetry forbids. Where it makes a site's atoms differ, the largest is given. Vzz runs from +10.4 to +14.4 at Pu, from −1.46 to −1.02 at Se1 and from −1.80 to −1.70 at Se2. An NQR line leaves out the hyperfine field of that order, which would split it.", "Where the asymmetry is near 1, Vzz's sign and axis say little."]}, "run_times": {"this_property": ["r²SCAN+rVV10 single point with electric field gradients (22 atoms, 54 k-points, spin-polarised): 41 min on 16 vCPUs (Intel Xeon)."]}}